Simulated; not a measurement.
{"formula": "Hf4AlP", "space_group": "I422", "property": "Bader charges", "method": {"name": "r²SCAN, with Bader's analysis of the density", "program": "our DFT code", "known_error": "In our tests on over 100 crystals, our DFT code's and VASP's mean charges of an element differed by 0.01 e in the median, and by about 0.3 e at most, in perchlorates, where our DFT code's match a calculation with all the electrons."}, "notes": ["A Bader charge is not an oxidation state: in a salt it's usually smaller, and in an alloy it also counts how the atoms share the space.", "Our own script averages the atoms' charges, and gives any maximum of the density on a bond between two like atoms of a non-metal or metalloid to those atoms.", "Electrons between the atoms, as in an electride, count as an atom's unless the density has a maximum there.", "The values leave out spin–orbit coupling."], "values": {"mean_charges_e": {"Hf": 0.73, "Al": -0.75, "P": -2.17}, "mean_basin_volumes_Å3": {"Hf": 18.2, "Al": 17.3, "P": 22.5}}, "structure": {"cell": {"a": 6.59, "c": 5.182}, "sites": [["Hf", "8j", 0.1551, 0.6551, 0.25], ["Al", "2a", 0, 0, 0], ["P", "2b", 0, 0, 0.5]], "relaxed_in": "r²SCAN", "starting_structure": "a calculated one, made by putting other elements into a structure from the Materials Project or the Crystallography Open Database and relaxing it with the learned potential PET-OMat"}, "ground_state": {"method": "r²SCAN", "program": "our DFT code", "energy_above_hull_meV_per_atom": 0, "magnetic_order": "none"}, "run_times": {"this_property": ["Our DFT code, r²SCAN single point with Bader charges (6 atoms, 768 k-points): 33 s on 4 vCPUs (AMD EPYC)."]}}